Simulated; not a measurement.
{"material": "amorphous Zr₄₉Y₃₁Hf₂₀ oxynitride with 11% N", "family": "amorphous high-κ oxides", "design": {"base": "Zr", "second": "Y", "second_percent": 31, "third": "Hf", "third_percent": 20, "fourth": null, "fourth_percent": 0, "nitrogen": 11}, "nominal_atomic_percent": {"Hf": 7.28, "N": 7.0, "O": 56.62, "Y": 11.28, "Zr": 17.83}, "method": "One cell of this glass, which learned potentials quenched from the melt and DFT then relaxed. One cell's values scatter about the glass's. Springs kept the hot anions from pairing. So fast a quench leaves more disorder than a real glass has, and the composition may really crystallise or unmix. VASP then calculated the cells in r²SCAN+rVV10 at one k-point, without spin. A cell counts as relaxed if no force is over 0.15 eV/Å. A learned potential proposes how the ions follow a strain or a field, and directions in which it slides are pinned. That can leave one cell's modulus a fifth too high. The moduli are Voigt's averages, an upper bound. Neighbours are counted within 1.32 times the cation's usual distance to its three nearest anions, and their means are over the cations. The mean bond length averages each kind of bond's median. The formation energy is from the elements' crystals and molecules, whose runs had their own cutoff and k-meshes, with no correction. The electrons' responses are plain r²SCAN's. The spectrum is of independent electrons on a finer mesh, with the empty bands raised by HSE06's shift. Tauc's line is fitted where α is 30,000 to 200,000 per cm, and no gap is given where it ends well below the cells' lowest transitions. The index is at 633 nm, from ε∞ in a finite field, with that spectrum's dispersion.", "check_against_measurements": {"summary": "Against measurements on dense films and bulk glasses of oxides and oxynitrides, this method's mean error, and its root-mean-square error in a change, were: density 1% low and 5% (45 cases); Young's modulus 18% low and 21% (29 cases); index 1% high and 3% (34 cases); dielectric constant κ 3% low and 37% (76 cases); Tauc gap 13% low and 23% (31 cases, and 1 with no value). Over amorphous materials of all sorts, they were 1% high and 2% for 50 bond lengths, and 1% high and 13% for 53 coordination numbers. No formation energy or thermal conductivity was compared.", "properties": {"density": {"bar": "met", "least_change_taken_as_resolved": "12%"}, "Young's modulus": {"bar": "missed, with an error in a change of 21% (23% among films), against a bar of 11% and 64% for predicting no change", "least_change_taken_as_resolved": "26%"}, "refractive index": {"bar": "missed, with an error in a change of 4.1% among films, against a bar of 3.5% and 19% for predicting no change", "least_change_taken_as_resolved": "7%"}, "dielectric constant κ": {"bar": "missed, with an error in a change of 37% (45% among films), against a bar of 15% and 90% for predicting no change", "least_change_taken_as_resolved": "57%"}, "Tauc gap": {"bar": "missed, with an error in a change of 23%, against a bar of 9% and 39% for predicting no change", "least_change_taken_as_resolved": "26%"}, "mean bond length": {"bar": "missed, with an error in a change of 2.7% among films, against a bar of 2% and 22% for predicting no change", "least_change_taken_as_resolved": "4%"}, "mean coordination number": {"bar": "missed, with an error in a change of 13% (15% among films), against a bar of 10% and 69% for predicting no change", "least_change_taken_as_resolved": "17%"}}}, "known_limit": "In the comparison with measurements, five of nine films with much La or Zr had a calculated κ of 1.6 to 1.8 times the measured one, though two of LaLuO₃ had a third too little. So a rise in κ that comes from adding either may not be real.", "atoms_in_the_cell": {"Hf": 7, "N": 7, "O": 56, "Y": 11, "Zr": 18}, "density_g_per_cm3": 6.001, "youngs_modulus_gpa": 100.951, "mean_coordination": 6.167, "mean_bond_length_angstrom": 2.178, "formation_energy_ev_per_atom": -3.459, "static_dielectric_constant": 21.706, "refractive_index": 2.172, "tauc_gap_ev": 3.924, "bulk_modulus_gpa": 105.363, "shear_modulus_gpa": 37.66, "electronic_dielectric_constant": 4.52, "hse06_gap_between_levels_at_gamma_ev": 3.856, "failures": [], "structure_from_the_learned_potential": {"cubic_cell_side_angstrom": 11.056, "positions_angstrom": {"Hf": [[5.676, 0.673, 7.668], [8.064, 0.147, 4.066], [3.842, 3.279, 5.216], [2.596, 8.227, 3.813], [10.055, 7.0, 10.607], [2.708, 3.855, 8.156], [8.132, 1.602, 9.536]], "N": [[0.9, 9.317, 3.565], [4.901, 0.124, 9.674], [8.445, 5.037, 6.708], [2.997, 4.915, 6.272], [0.244, 8.323, 9.706], [1.905, 6.612, 0.168], [0.442, 9.975, 6.899]], "O": [[7.466, 4.831, 1.416], [10.853, 4.297, 5.821], [2.581, 7.418, 5.667], [3.031, 7.429, 8.495], [4.437, 3.675, 3.207], [5.297, 2.109, 6.077], [3.246, 2.628, 9.684], [0.188, 10.362, 0.548], [6.586, 1.025, 2.987], [9.096, 10.061, 5.597], [2.712, 2.387, 6.793], [6.99, 5.223, 9.624], [8.984, 1.727, 5.0], [9.517, 2.96, 10.054], [3.316, 1.522, 4.139], [1.992, 0.343, 8.694], [0.008, 6.913, 5.896], [6.757, 0.114, 5.765], [6.719, 7.185, 2.206], [4.896, 5.36, 0.547], [6.185, 6.988, 6.785], [10.292, 5.203, 0.501], [1.857, 6.375, 3.278], [0.085, 1.829, 6.721], [0.769, 0.859, 4.431], [2.115, 0.831, 1.538], [7.575, 0.028, 8.166], [1.846, 3.795, 1.341], [9.377, 10.435, 2.769], [10.702, 7.657, 1.454], [3.334, 8.37, 1.886], [10.416, 2.047, 2.5], [8.668, 2.302, 7.554], [5.606, 9.526, 7.736], [7.922, 4.387, 4.127], [6.327, 2.357, 8.647], [9.766, 6.069, 8.832], [4.737, 6.867, 4.01], [4.186, 9.434, 4.141], [4.166, 4.974, 8.977], [10.655, 4.847, 3.397], [8.109, 8.266, 8.138], [5.405, 7.699, 10.307], [3.742, 10.947, 6.62], [4.478, 1.895, 0.901], [7.769, 0.022, 10.877], [6.945, 9.405, 3.784], [9.918, 0.404, 9.003], [9.111, 7.578, 4.343], [8.245, 7.768, 0.003], [5.482, 4.647, 5.414], [2.508, 9.752, 10.484], [1.067, 4.827, 8.478], [7.16, 2.436, 0.199], [1.827, 3.541, 4.181], [5.824, 9.839, 1.179]], "Y": [[5.321, 3.492, 10.286], [10.114, 3.934, 8.053], [6.856, 9.424, 9.709], [7.139, 8.99, 6.304], [3.562, 9.541, 8.417], [9.113, 3.473, 1.091], [6.037, 5.12, 3.186], [7.296, 3.245, 5.986], [4.923, 0.288, 4.605], [8.716, 8.379, 2.333], [0.925, 7.035, 7.999]], "Zr": [[10.776, 8.883, 5.246], [5.339, 8.591, 2.636], [1.41, 5.441, 5.033], [9.331, 5.602, 4.899], [0.318, 0.161, 2.43], [9.589, 0.538, 6.983], [0.409, 10.321, 9.499], [6.719, 6.285, 0.27], [1.502, 8.557, 0.761], [3.206, 0.776, 10.524], [4.465, 6.389, 5.956], [3.728, 6.514, 10.241], [10.907, 2.666, 4.456], [1.771, 0.589, 6.406], [6.246, 0.741, 0.988], [0.906, 5.469, 1.646], [2.981, 2.542, 2.338], [7.728, 6.286, 8.079]]}}, "structure_relaxed_by_dft": {"cubic_cell_side_angstrom": 11.04, "positions_angstrom": {"Hf": [[5.677, 0.668, 7.618], [8.029, 0.146, 4.057], [3.802, 3.288, 5.287], [2.639, 8.203, 3.802], [10.079, 6.988, 10.576], [2.692, 3.878, 8.205], [8.138, 1.578, 9.459]], "N": [[0.947, 9.291, 3.438], [4.971, 0.149, 9.804], [8.401, 5.067, 6.71], [2.93, 4.932, 6.307], [0.26, 8.325, 9.632], [1.867, 6.622, 0.187], [0.492, 10.04, 6.753]], "O": [[7.334, 4.712, 1.418], [10.787, 4.324, 5.816], [2.529, 7.442, 5.671], [3.063, 7.43, 8.449], [4.458, 3.505, 3.29], [5.3, 2.107, 6.034], [3.254, 2.648, 9.72], [0.155, 10.337, 0.533], [6.559, 0.954, 2.919], [9.086, 10.062, 5.572], [2.76, 2.39, 6.878], [6.998, 5.167, 9.643], [8.943, 1.741, 4.973], [9.508, 2.942, 10.018], [3.142, 1.448, 4.344], [2.037, 0.333, 8.713], [11.019, 6.938, 5.859], [6.714, 0.116, 5.738], [6.737, 7.095, 2.252], [4.847, 5.349, 0.543], [6.16, 7.007, 6.806], [10.235, 5.183, 0.52], [1.856, 6.363, 3.262], [0.152, 1.877, 6.616], [0.674, 0.864, 4.354], [2.087, 0.817, 1.554], [7.583, 0.019, 8.1], [1.879, 3.785, 1.373], [9.357, 10.412, 2.78], [10.674, 7.653, 1.435], [3.386, 8.33, 1.864], [10.35, 2.085, 2.457], [8.71, 2.311, 7.513], [5.605, 9.534, 7.78], [7.888, 4.386, 4.141], [6.327, 2.371, 8.559], [9.742, 6.069, 8.817], [4.686, 6.871, 4.04], [4.188, 9.469, 4.09], [4.18, 4.991, 8.956], [10.657, 4.876, 3.422], [8.128, 8.262, 8.124], [5.426, 7.657, 10.284], [3.791, 10.944, 6.627], [4.439, 1.84, 0.992], [7.838, 0.005, 10.812], [6.952, 9.362, 3.817], [9.943, 0.418, 8.942], [9.09, 7.588, 4.294], [8.242, 7.711, 11.03], [5.423, 4.668, 5.461], [2.52, 9.739, 10.524], [1.053, 4.857, 8.517], [7.124, 2.373, 0.131], [1.813, 3.539, 4.199], [6.05, 9.693, 1.177]], "Y": [[5.333, 3.476, 10.278], [10.094, 3.958, 8.053], [6.892, 9.381, 9.707], [7.138, 8.993, 6.315], [3.563, 9.556, 8.431], [9.043, 3.435, 1.051], [5.983, 5.068, 3.213], [7.273, 3.245, 6.018], [4.924, 0.346, 4.527], [8.676, 8.379, 2.28], [0.944, 7.038, 7.939]], "Zr": [[10.776, 8.909, 5.15], [5.382, 8.551, 2.66], [1.364, 5.452, 5.018], [9.284, 5.635, 4.895], [0.259, 0.173, 2.398], [9.675, 0.547, 6.927], [0.437, 10.324, 9.514], [6.701, 6.247, 0.295], [1.512, 8.567, 0.834], [3.198, 0.792, 10.558], [4.418, 6.406, 6.022], [3.718, 6.524, 10.243], [10.828, 2.694, 4.429], [1.85, 0.653, 6.236], [6.215, 0.664, 0.873], [0.888, 5.45, 1.638], [2.912, 2.499, 2.422], [7.695, 6.289, 8.098]]}}, "run_times": ["melt and quench on the learned potential PET-MAD-S 1.6 (with VASP's single points, to correct its pressure), 6 runs (99 atoms): 6,630 to 11,211 s each on 4 vCPUs (AMD EPYC).", "r²SCAN+rVV10 relaxation in VASP, 6 runs (99 atoms): 429 to 625 s each on 16 vCPUs (AMD EPYC, Intel Xeon).", "r²SCAN response to a field in VASP, 4 runs (99 atoms): 1,592 to 2,504 s each on 16 vCPUs (AMD EPYC, Intel Xeon).", "r²SCAN+rVV10 force constants in VASP, 4 runs (99 atoms): 523 to 747 s each on 16 vCPUs (AMD EPYC).", "r²SCAN+rVV10 elastic constants in VASP, 6 runs (99 atoms): 1,106 to 1,250 s each on 16 vCPUs (AMD EPYC).", "HSE06 levels in VASP, 4 runs (99 atoms): 286 to 397 s each on 16 vCPUs (AMD EPYC).", "r²SCAN optical spectrum in VASP, 4 runs (99 atoms): 578 to 1,502 s each on 16 vCPUs (AMD EPYC, Intel Xeon)."]}